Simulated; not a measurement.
{"formula": "YSc2Al", "space_group": "P4/mmm", "property": "orbital make-up of the electronic states", "method": {"name": "r²SCAN, with Löwdin's projections of the states", "program": "our DFT code", "known_error": "In our tests on 61 crystals, our DFT code and VASP agreed within 0.05 eV on a centre and 1 point on a share nine times in ten, but another choice of orbitals often changes a share by 10 to 60% of itself, and typically moves a centre by 0.1 eV, or by 0.3 for an early metal's d and 0.7 for a metal's p."}, "notes": ["Our DFT code projects the states on free atoms' orbitals, made orthogonal by Löwdin's method, and our own script averages over energy, so counts and shares are approximate.", "A shell's centre is the mean energy of the middle 80% of its filled states, over all its element's atoms, and its marks are the means around their 10% and 90% points. Its count includes its share of the bonds, so a formally empty shell has one too.", "Energies are from the Fermi level, and states are counted down to −17 eV. A shell may have gaps between its marks, so its centre is a mean and needn't be a level. Weight in a distant band can pull a mark far out, and the centre too.", "Densities of states are of both spins, and are converged to about 5%, except beside narrow peaks and in dips. Those at the Fermi level are averaged over about 0.1 eV, so beside a steep edge they take in its tail.", "The rest of the states lies in shells that aren't named, such as most elements' outer s, or in no orbital, as between the atoms. Most metals' empty p shells aren't projected on, so their neighbours' counts and shares take in part of that weight.", "The d shells of Y and Sc are wide enough to take in part of the neighbours' states, so their weight in the filled states and at the Fermi level can be too high."], "caution": "The crystal's structure or ground state is in some doubt; see the notes after the results.", "values": {"filled_shells": {"Y 4d": {"electrons_per_atom": 2.4, "centre_eV": -1.4, "lower_mark_eV": -3.7, "upper_mark_eV": -0.3}, "Sc 3d": {"electrons_per_atom": 1.8, "centre_eV": -1.09, "lower_mark_eV": -3.0, "upper_mark_eV": -0.2}, "Al 3p": {"electrons_per_atom": 2.7, "centre_eV": -1.78, "lower_mark_eV": -3.3, "upper_mark_eV": -0.8}}, "states_at_the_fermi_level_per_eV_per_atom": 0.75, "mean_states_per_eV_per_atom_in_ranges_from_the_fermi_level": {"−1.5 to 0 eV": 0.99, "−0.3 to 0 eV": 0.74, "0 to 0.3 eV": 1.07, "0 to 1.5 eV": 1.17}, "shares_at_the_fermi_level_percent": {"Sc 3d": 59, "Y 4d": 25, "Al 3p": 5, "the rest": 11}, "states_at_the_fermi_level_per_eV_per_atom_of_its_element": {"Y 4d": 0.76, "Sc 3d": 0.87, "Al 3p": 0.16}}, "structure": {"cell": {"a": 4.551, "c": 4.582}, "sites": [["Y", "1a", 0, 0, 0], ["Sc", "2e", 0, 0.5, 0.5], ["Al", "1c", 0.5, 0.5, 0]], "relaxed_in": "r²SCAN", "starting_structure": "a calculated one from the Alexandria database"}, "ground_state": {"method": "r²SCAN", "program": "our DFT code", "energy_above_hull_meV_per_atom": 65, "magnetic_order": "ferromagnetic"}, "notes_on_the_results": {"notes": ["Within 1.5 eV of the Fermi level the density of states, per eV and atom and averaged over about 0.1 eV, is highest (1.79) at −1.15 eV. It stays above half of that from −1.38 to −0.83 eV. Within 1.5 eV of the Fermi level it is lowest (0.65) at −0.60 eV.", "The remaining notes are on the crystal's structure and ground state.", "Another structure of this formula, one from Alexandria in space group Immm, lies 18 meV per atom below the crystal.", "DFT often gives a metal weak moments that the real one lacks, so this one's may not be real."]}, "run_times": {"this_property": ["Our DFT code, r²SCAN single point with density of states (4 atoms, 8×8×8 k-mesh, 3,150-point k-mesh for the density of states, spin-polarised): 16 s on 16 vCPUs (Intel Xeon)."]}}